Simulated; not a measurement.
{"formula": "LaAu2Ge2", "space_group": "I4/mmm", "property": "relaxed structure and ground state", "method": {"name": "r²SCAN+D4", "program": "dft", "in_general": "The crystal is relaxed with density functional theory in a plane-wave PAW code, using r²SCAN+D4, with spin. That is r²SCAN, a meta-GGA functional, with the D4 correction for dispersion forces. DFT starts from a learned potential's guess (PET-MAD or PET-OMat) where that lies near the starting structure, and from the starting structure too where the guess goes far. A few collinear magnetic orders are tried wherever a moment survives, and the relaxation keeps the starting symmetry unless such an order lowers it. All this is at 0 K, for perfectly ordered crystals, without zero-point energy, spin–orbit coupling or a Hubbard U. D4 adds an attraction between pairs of atoms, whose strength goes by their elements, their numbers of neighbours and their estimated charges, and a term for triples. For many elements the pairs' strength can change abruptly with the number of neighbours, which put steps of up to 40 meV per atom in the energies of their measured crystals as we scaled the cells. Such steps turned up with Be, Na, Mg, K, Ca, Cr, Mn, Fe, Co, Ni, Rb, Sr, Tc, Ru, Pd, In, Sn, Cs, Ba, Eu, Re, Os, Tl and Pb, though seldom with some of them. Smaller ones, of up to about 7 meV per atom, also turned up with some of the other elements, most often Mo and W."}, "structure": {"cell": {"a": 4.452, "c": 10.461}, "sites": [["La", "2a", 0, 0, 0], ["Au", "4d", 0, 0.5, 0.25], ["Ge", "4e", 0, 0, 0.3827]], "relaxed_in": "r²SCAN+D4", "starting_structure": "a calculated one from the Alexandria database", "before_relaxation": {"space_group": "I4/mmm", "cell": {"a": 4.516, "c": 10.514}, "sites": [["La", "2a", 0, 0, 0], ["Au", "4d", 0, 0.5, 0.25], ["Ge", "4e", 0, 0, 0.3815]]}}, "values": {"volume_Å3_per_atom": 20.73, "density_g_per_cm3": 10.86, "formation_energy_eV_per_atom": -0.646, "band_gap_eV": 0.0, "magnetic_order": "none"}, "notes_on_the_results": {"notes": ["Relaxed LaAu₂Ge₂: space group I4/mmm, 5 atoms in the primitive cell, 20.73 Å³ per atom, 10.86 g/cm³", "Neighbours: La has 8 Ge at 3.38 Å and 8 Au at 3.43 Å [2 more Ge at 4.00 Å]. Au has 4 Ge at 2.62 Å, 4 Au at 3.15 Å and 4 La at 3.43 Å. Ge has 1 Ge at 2.46 Å, 4 Au at 2.62 Å and 4 La at 3.38 Å [1 more La at 4.00 Å].", "Formation energy: −0.646 eV per atom, from double hcp La (space group P6_3/mmc), fcc Au (space group Fm-3m) and Ge (space group Fd-3m).", "Magnetism: no moments. No lower state came from starting with parallel spins.", "Band gap (r²SCAN+D4): none, so it is a metal. The density of states at the Fermi level, averaged over about 0.1 eV, is 0.27 per eV per atom."]}, "run_times": {"this_calculation": ["The learned potential PET-MAD, first guess at the structure, which DFT may not use (5 atoms): 12 s on 4 vCPUs (Intel Xeon).", "r²SCAN+D4 single point, 5 runs (5 atoms): from 6 s (75 k-points, spin-polarised) to 10 s (864 k-points) on 4 vCPUs (AMD EPYC), summing to 36 s.", "r²SCAN+D4 relaxation (5 atoms, 400 k-points, 4 steps): 9 s on 4 vCPUs (AMD EPYC).", "r²SCAN+D4 single point with band energies (5 atoms, 512 k-points, bands at 199 k-points): 11 s on 4 vCPUs (AMD EPYC).", "Together these used 4.5 vCPU-minutes."]}}